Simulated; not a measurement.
{"material": "amorphous Ti₀.₆Sr₀.₄O₁.₆ on GaN", "family": "amorphous insulators on GaN and silicon carbide", "design": {"channel": "GaN", "host": "Ti", "guest": "Sr", "share": 0.4, "nitrogen": 0}, "what": "one periodic stack of amorphous Ti₀.₆Sr₀.₄O₁.₆ and GaN(0001), with two interfaces", "formula": "Ga120Sr16Ti24H18N120O73", "method": "Quenched from the melt with the learned potential PET-MAD, and partly relaxed in r²SCAN with the channel's inner planes held. The barriers use this stack's line-up, HSE06 edges for the channel, and dielectric-dependent PBE0 edges for the vibrating glass. The channel is two mirrored halves, whose backs are capped with hydrogen and face each other across a gap.", "check_against_measurements": {"summary": "Barriers for holes were compared with 18 photoemission values from three groups, mostly of simple oxides on GaN. A change of insulator within one group's values was 0.63 eV off, against 1.03 eV for predicting no change, but among the metal oxides alone it was hardly better than predicting no change. Barriers for electrons failed the same check (1.6 eV off, no better than no change), and oxynitrides, the interface's own dipole and the other properties are unchecked.", "properties": {"barrier for holes": {"bar": "missed, with an error in a change of 0.63 eV, where 0.5 was allowed and predicting no change gives 1.03", "least_change_taken_as_resolved": "0.65 eV"}}, "failed": {"barrier for electrons": "an error in a change of 1.63 eV, against a bar of 0.50 and 1.60 for predicting no change"}}, "known_limit": "Against 12 measured cases on GaN and SiC, ten of this method's conduction edges were within about 0.8 eV, as often high as low. MgO's was about 3 eV too low, and that of an oxide of Al and Ti 1.5 eV too high. So a change in the barrier for electrons between insulators was no better than predicting none.", "caveats": ["By our own rule, a cell is partly crystallised if its cations' strongest Bragg peak is over half a perfect crystal's. Glassy ones have 0.15 to 0.4 of it, and some lie between.", "The hybrid's gaps of these glasses can miss those of real films by about 2 eV either way. Silica's is 9.9 eV against a measured 8.9 (Afanas'ev and Stesmans, 2000), and MgO's barriers on GaN are 2.3 eV for holes and 0.1 for electrons, against a measured 1.2 and 2.8 (Supardan and colleagues, 2019)."], "against_photoemission": "This very pair wasn't compared. In the check's TiO₂ on GaN, the insulator's conduction edge over the channel's valence edge is 0.53 eV above one group's measured value, and the barrier for holes is 0.34 eV above one group's measured value. This design may miss by another amount.", "quench_ps": 13.8, "partly_crystallised": false, "strongest_bragg_peak_of_the_cations": 0.339, "barriers_ev": {"electrons": 1.855, "holes": 0.608}, "r2scan_gap_at_one_k_point_ev": 1.234, "largest_force_left_ev_angstrom": 0.064, "structure_from_learned_potential": {"lattice_angstrom": [[9.567, 5.524, 0.0], [-9.567, 5.524, 0.0], [0.0, 0.0, 46.927]], "sites_fractional": [["Ga", 0.9981, 0.4982, 0.5968], ["Ga", 0.1659, 0.8366, 0.5972], ["Ga", 0.9998, 0.002, 0.5964], ["Ga", 0.1687, 0.3365, 0.5956], ["Ga", 0.3342, 0.6677, 0.5883], ["Ga", 0.3346, 0.1661, 0.5968], ["Ga", 0.5024, 0.5035, 0.6001], ["Ga", 0.6695, 0.8352, 0.6013], ["Ga", 0.4916, 0.9901, 0.5991], ["Ga", 0.6622, 0.3336, 0.5982], ["Ga", 0.8359, 0.6724, 0.5981], ["Ga", 0.8321, 0.1649, 0.5973], ["N", 0.1644, 0.6665, 0.5844], ["N", 0.3326, 0.9991, 0.583], ["N", 0.1684, 0.169, 0.5842], ["N", 0.3357, 0.5012, 0.5826], ["N", 0.5032, 0.8333, 0.5832], ["N", 0.4986, 0.3359, 0.5842], ["N", 0.669, 0.6695, 0.5852], ["N", 0.832, 1.0, 0.584], ["N", 0.6608, 0.1627, 0.5864], ["N", 0.8332, 0.5019, 0.5847], ["N", 0.9998, 0.8345, 0.5831], ["N", 0.9983, 0.3338, 0.5831], ["Ga", 0.1643, 0.6668, 0.5415], ["Ga", 0.3337, 0.0001, 0.5422], ["Ga", 0.167, 0.1663, 0.5423], ["Ga", 0.3344, 0.4982, 0.5412], ["Ga", 0.5037, 0.8362, 0.5417], ["Ga", 0.4999, 0.3341, 0.5428], ["Ga", 0.6669, 0.6674, 0.5435], ["Ga", 0.8326, 0.9994, 0.5427], ["Ga", 0.6656, 0.1662, 0.5434], ["Ga", 0.8326, 0.5005, 0.5427], ["Ga", 0.9993, 0.8331, 0.5421], ["Ga", 0.9993, 0.333, 0.542], ["N", 0.0, 0.5, 0.5289], ["N", 0.1667, 0.8333, 0.5289], ["N", 0.0, 0.0, 0.5289], ["N", 0.1667, 0.3333, 0.5289], ["N", 0.3333, 0.6667, 0.5289], ["N", 0.3333, 0.1667, 0.5289], ["N", 0.5, 0.5, 0.5289], ["N", 0.6667, 0.8333, 0.5289], ["N", 0.5, 0.0, 0.5289], ["N", 0.6667, 0.3333, 0.5289], ["N", 0.8333, 0.6667, 0.5289], ["N", 0.8333, 0.1667, 0.5289], ["Ga", 0.0, 0.5, 0.4872], ["Ga", 0.1667, 0.8333, 0.4872], ["Ga", 0.0, 0.0, 0.4872], ["Ga", 0.1667, 0.3333, 0.4872], ["Ga", 0.3333, 0.6667, 0.4872], ["Ga", 0.3333, 0.1667, 0.4872], ["Ga", 0.5, 0.5, 0.4872], ["Ga", 0.6667, 0.8333, 0.4872], ["Ga", 0.5, 0.0, 0.4872], ["Ga", 0.6667, 0.3333, 0.4872], ["Ga", 0.8333, 0.6667, 0.4872], ["Ga", 0.8333, 0.1667, 0.4872], ["N", 0.1667, 0.6667, 0.4736], ["N", 0.3333, 1.0, 0.4736], ["N", 0.1667, 0.1667, 0.4736], ["N", 0.3333, 0.5, 0.4736], ["N", 0.5, 0.8333, 0.4736], ["N", 0.5, 0.3333, 0.4736], ["N", 0.6667, 0.6667, 0.4736], ["N", 0.8333, 1.0, 0.4736], ["N", 0.6667, 0.1667, 0.4736], ["N", 0.8333, 0.5, 0.4736], ["N", 0.0, 0.8333, 0.4736], ["N", 1.0, 0.3333, 0.4736], ["Ga", 0.1667, 0.6667, 0.4319], ["Ga", 0.3333, 1.0, 0.4319], ["Ga", 0.1667, 0.1667, 0.4319], ["Ga", 0.3333, 0.5, 0.4319], ["Ga", 0.5, 0.8333, 0.4319], ["Ga", 0.5, 0.3333, 0.4319], ["Ga", 0.6667, 0.6667, 0.4319], ["Ga", 0.8333, 1.0, 0.4319], ["Ga", 0.6667, 0.1667, 0.4319], ["Ga", 0.8333, 0.5, 0.4319], ["Ga", 0.0, 0.8333, 0.4319], ["Ga", 1.0, 0.3333, 0.4319], ["N", 0.0, 0.5, 0.4182], ["N", 0.1667, 0.8333, 0.4182], ["N", 0.0, 0.0, 0.4182], ["N", 0.1667, 0.3333, 0.4182], ["N", 0.3333, 0.6667, 0.4182], ["N", 0.3333, 0.1667, 0.4182], ["N", 0.5, 0.5, 0.4182], ["N", 0.6667, 0.8333, 0.4182], ["N", 0.5, 0.0, 0.4182], ["N", 0.6667, 0.3333, 0.4182], ["N", 0.8333, 0.6667, 0.4182], ["N", 0.8333, 0.1667, 0.4182], ["Ga", 0.0, 0.5, 0.3765], ["Ga", 0.1667, 0.8333, 0.3765], ["Ga", 0.0, 0.0, 0.3765], ["Ga", 0.1667, 0.3333, 0.3765], ["Ga", 0.3333, 0.6667, 0.3765], ["Ga", 0.3333, 0.1667, 0.3765], ["Ga", 0.5, 0.5, 0.3765], ["Ga", 0.6667, 0.8333, 0.3765], ["Ga", 0.5, 0.0, 0.3765], ["Ga", 0.6667, 0.3333, 0.3765], ["Ga", 0.8333, 0.6667, 0.3765], ["Ga", 0.8333, 0.1667, 0.3765], ["N", 0.1667, 0.6667, 0.3629], ["N", 0.3333, 1.0, 0.3629], ["N", 0.1667, 0.1667, 0.3629], ["N", 0.3333, 0.5, 0.3629], ["N", 0.5, 0.8333, 0.3629], ["N", 0.5, 0.3333, 0.3629], ["N", 0.6667, 0.6667, 0.3629], ["N", 0.8333, 1.0, 0.3629], ["N", 0.6667, 0.1667, 0.3629], ["N", 0.8333, 0.5, 0.3629], ["N", 0.0, 0.8333, 0.3629], ["N", 1.0, 0.3333, 0.3629], ["H", 0.3333, 1.0, 0.3411], ["H", 0.1667, 0.1667, 0.3411], ["H", 0.3333, 0.5, 0.3411], ["H", 0.5, 0.8333, 0.3411], ["H", 0.6667, 0.6667, 0.3411], ["H", 0.6667, 0.1667, 0.3411], ["H", 0.8333, 0.5, 0.3411], ["H", 0.0, 0.8333, 0.3411], ["H", 1.0, 0.3333, 0.3411], ["Ga", 0.0033, 0.4989, 0.0015], ["Ga", 0.1665, 0.834, 0.0019], ["Ga", 0.9964, 0.9964, 0.999], ["Ga", 0.1633, 0.3293, 0.0005], ["Ga", 0.3291, 0.6689, 0.0012], ["Ga", 0.3335, 0.1615, 0.0002], ["Ga", 0.4979, 0.495, 0.0014], ["Ga", 0.6629, 0.8272, 0.002], ["Ga", 0.5016, 0.9987, 0.996], ["Ga", 0.6719, 0.3402, 0.9987], ["Ga", 0.8357, 0.6673, 0.001], ["Ga", 0.831, 0.17, 0.9977], ["N", 0.1658, 0.6674, 0.0147], ["N", 0.3367, 0.9987, 0.0133], ["N", 0.165, 0.1624, 0.0132], ["N", 0.3319, 0.4997, 0.0132], ["N", 0.4987, 0.8334, 0.0137], ["N", 0.5002, 0.3312, 0.0133], ["N", 0.6651, 0.6605, 0.0142], ["N", 0.8301, 0.9993, 0.0124], ["N", 0.6639, 0.1685, 0.0122], ["N", 0.8372, 0.5014, 0.0144], ["N", 0.9999, 0.8345, 0.0147], ["N", 0.9998, 0.3307, 0.0139], ["Ga", 0.1664, 0.6667, 0.056], ["Ga", 0.335, 0.0002, 0.055], ["Ga", 0.1663, 0.1655, 0.055], ["Ga", 0.3331, 0.5, 0.0554], ["Ga", 0.4998, 0.8345, 0.0552], ["Ga", 0.5007, 0.3328, 0.0553], ["Ga", 0.6668, 0.6658, 0.0558], ["Ga", 0.8336, 0.0009, 0.0547], ["Ga", 0.666, 0.1666, 0.0541], ["Ga", 0.8335, 0.4998, 0.0556], ["Ga", 0.0, 0.8339, 0.0557], ["Ga", 0.9994, 0.3323, 0.0554], ["N", 0.0, 0.5, 0.069], ["N", 0.1667, 0.8333, 0.069], ["N", 0.0, 0.0, 0.069], ["N", 0.1667, 0.3333, 0.069], ["N", 0.3333, 0.6667, 0.069], ["N", 0.3333, 0.1667, 0.069], ["N", 0.5, 0.5, 0.069], ["N", 0.6667, 0.8333, 0.069], ["N", 0.5, 0.0, 0.069], ["N", 0.6667, 0.3333, 0.069], ["N", 0.8333, 0.6667, 0.069], ["N", 0.8333, 0.1667, 0.069], ["Ga", 0.0, 0.5, 0.1107], ["Ga", 0.1667, 0.8333, 0.1107], ["Ga", 0.0, 0.0, 0.1107], ["Ga", 0.1667, 0.3333, 0.1107], ["Ga", 0.3333, 0.6667, 0.1107], ["Ga", 0.3333, 0.1667, 0.1107], ["Ga", 0.5, 0.5, 0.1107], ["Ga", 0.6667, 0.8333, 0.1107], ["Ga", 0.5, 0.0, 0.1107], ["Ga", 0.6667, 0.3333, 0.1107], ["Ga", 0.8333, 0.6667, 0.1107], ["Ga", 0.8333, 0.1667, 0.1107], ["N", 0.1667, 0.6667, 0.1243], ["N", 0.3333, 1.0, 0.1243], ["N", 0.1667, 0.1667, 0.1243], ["N", 0.3333, 0.5, 0.1243], ["N", 0.5, 0.8333, 0.1243], ["N", 0.5, 0.3333, 0.1243], ["N", 0.6667, 0.6667, 0.1243], ["N", 0.8333, 1.0, 0.1243], ["N", 0.6667, 0.1667, 0.1243], ["N", 0.8333, 0.5, 0.1243], ["N", 0.0, 0.8333, 0.1243], ["N", 1.0, 0.3333, 0.1243], ["Ga", 0.1667, 0.6667, 0.166], ["Ga", 0.3333, 1.0, 0.166], ["Ga", 0.1667, 0.1667, 0.166], ["Ga", 0.3333, 0.5, 0.166], ["Ga", 0.5, 0.8333, 0.166], ["Ga", 0.5, 0.3333, 0.166], ["Ga", 0.6667, 0.6667, 0.166], ["Ga", 0.8333, 1.0, 0.166], ["Ga", 0.6667, 0.1667, 0.166], ["Ga", 0.8333, 0.5, 0.166], ["Ga", 0.0, 0.8333, 0.166], ["Ga", 1.0, 0.3333, 0.166], ["N", 0.0, 0.5, 0.1797], ["N", 0.1667, 0.8333, 0.1797], ["N", 0.0, 0.0, 0.1797], ["N", 0.1667, 0.3333, 0.1797], ["N", 0.3333, 0.6667, 0.1797], ["N", 0.3333, 0.1667, 0.1797], ["N", 0.5, 0.5, 0.1797], ["N", 0.6667, 0.8333, 0.1797], ["N", 0.5, 0.0, 0.1797], ["N", 0.6667, 0.3333, 0.1797], ["N", 0.8333, 0.6667, 0.1797], ["N", 0.8333, 0.1667, 0.1797], ["Ga", 0.0, 0.5, 0.2214], ["Ga", 0.1667, 0.8333, 0.2214], ["Ga", 0.0, 0.0, 0.2214], ["Ga", 0.1667, 0.3333, 0.2214], ["Ga", 0.3333, 0.6667, 0.2214], ["Ga", 0.3333, 0.1667, 0.2214], ["Ga", 0.5, 0.5, 0.2214], ["Ga", 0.6667, 0.8333, 0.2214], ["Ga", 0.5, 0.0, 0.2214], ["Ga", 0.6667, 0.3333, 0.2214], ["Ga", 0.8333, 0.6667, 0.2214], ["Ga", 0.8333, 0.1667, 0.2214], ["N", 0.1667, 0.6667, 0.235], ["N", 0.3333, 1.0, 0.235], ["N", 0.1667, 0.1667, 0.235], ["N", 0.3333, 0.5, 0.235], ["N", 0.5, 0.8333, 0.235], ["N", 0.5, 0.3333, 0.235], ["N", 0.6667, 0.6667, 0.235], ["N", 0.8333, 1.0, 0.235], ["N", 0.6667, 0.1667, 0.235], ["N", 0.8333, 0.5, 0.235], ["N", 0.0, 0.8333, 0.235], ["N", 1.0, 0.3333, 0.235], ["H", 0.3333, 1.0, 0.2568], ["H", 0.1667, 0.1667, 0.2568], ["H", 0.3333, 0.5, 0.2568], ["H", 0.5, 0.8333, 0.2568], ["H", 0.6667, 0.6667, 0.2568], ["H", 0.6667, 0.1667, 0.2568], ["H", 0.8333, 0.5, 0.2568], ["H", 0.0, 0.8333, 0.2568], ["H", 1.0, 0.3333, 0.2568], ["O", 0.3428, 0.2419, 0.7765], ["O", 0.0572, 0.6267, 0.8315], ["Sr", 0.7752, 0.3068, 0.8651], ["Sr", 0.4489, 0.3408, 0.6714], ["O", 0.2855, 0.0352, 0.7349], ["Sr", 0.7721, 0.9825, 0.935], ["O", 0.4666, 0.4804, 0.9585], ["O", 0.7329, 0.1014, 0.8964], ["O", 0.9442, 0.4896, 0.7786], ["O", 0.2445, 0.6334, 0.7861], ["O", 0.1232, 0.5921, 0.7341], ["Ti", 0.3875, 0.2302, 0.7417], ["O", 0.6086, 0.9155, 0.8301], ["O", 0.0335, 0.1113, 0.7349], ["O", 0.176, 0.9501, 0.6816], ["O", 0.503, 0.9874, 0.9573], ["O", 0.4242, 0.9208, 0.6353], ["O", 0.1537, 0.8464, 0.6359], ["O", 0.17, 0.316, 0.9607], ["Ti", 0.6612, 0.5465, 0.854], ["O", 0.49, 0.6552, 0.7588], ["O", 0.139, 0.9547, 0.9107], ["O", 0.1637, 0.8406, 0.9623], ["O", 0.5103, 0.5322, 0.8376], ["O", 0.0355, 0.3739, 0.8711], ["Sr", 0.7964, 0.0077, 0.6765], ["O", 0.9784, 0.0839, 0.9015], ["Sr", 0.1763, 0.0524, 0.8127], ["Sr", 0.0035, 0.7454, 0.8692], ["Ti", 0.0312, 0.8482, 0.9421], ["O", 0.963, 0.6836, 0.9181], ["O", 0.1729, 0.2347, 0.8513], ["O", 0.9553, 0.9958, 0.7884], ["Sr", 0.6804, 0.5872, 0.9203], ["Ti", 0.587, 0.8171, 0.7414], ["O", 0.7685, 0.1097, 0.7757], ["O", 0.6695, 0.3691, 0.6368], ["O", 0.3497, 0.7381, 0.8574], ["Ti", 0.447, 0.9368, 0.8471], ["Ti", 0.4657, 0.6493, 0.9488], ["O", 0.3499, 0.1472, 0.6356], ["O", 0.9917, 0.307, 0.7421], ["Ti", 0.4181, 0.5364, 0.7241], ["Ti", 0.2313, 0.6684, 0.8254], ["O", 0.0147, 0.2721, 0.6866], ["Sr", 0.3758, 0.4697, 0.7951], ["Sr", 0.4367, 0.6792, 0.6594], ["O", 0.4902, 0.663, 0.9122], ["O", 0.8684, 0.6843, 0.6389], ["Sr", 0.7997, 0.9553, 0.8635], ["Ti", 0.0077, 0.8677, 0.6577], ["Sr", 0.323, 0.8565, 0.9237], ["Ti", 0.0688, 0.3098, 0.839], ["Ti", 0.31, 0.3015, 0.9446], ["Ti", 0.7011, 0.0839, 0.8132], ["Ti", 0.1126, 0.0029, 0.7157], ["Ti", 0.1098, 0.4898, 0.7624], ["Sr", 0.9996, 0.3102, 0.9222], ["O", 0.8118, 0.4862, 0.6882], ["Ti", 0.8839, 0.5189, 0.944], ["O", 0.016, 0.5012, 0.9618], ["Sr", 0.8109, 0.3736, 0.7332], ["O", 0.6331, 0.7773, 0.9631], ["O", 0.5395, 0.7249, 0.7066], ["O", 0.415, 0.9969, 0.8793], ["O", 0.7595, 0.7117, 0.8741], ["O", 0.6555, 0.8494, 0.6387], ["O", 0.5848, 0.1338, 0.8284], ["O", 0.2477, 0.2113, 0.7092], ["O", 0.2738, 0.28, 0.9074], ["O", 0.0205, 0.8509, 0.7398], ["O", 0.0702, 0.2831, 0.7938], ["Sr", 0.2299, 0.8213, 0.7605], ["O", 0.844, 0.4101, 0.9136], ["O", 0.4905, 0.4231, 0.7246], ["O", 0.9764, 0.9643, 0.9597], ["O", 0.7003, 0.3942, 0.9604], ["O", 0.17, 0.3712, 0.6339], ["O", 0.3239, 0.6701, 0.9608], ["O", 0.8635, 0.1744, 0.8337], ["O", 0.8663, 0.1868, 0.6362], ["O", 0.2192, 0.4889, 0.83], ["O", 0.9951, 0.9905, 0.6354], ["O", 0.5563, 0.2251, 0.7396], ["Ti", 0.1258, 0.0931, 0.8867], ["O", 0.4517, 0.078, 0.6845], ["Ti", 0.9124, 0.608, 0.8006], ["Ti", 0.5304, 0.07, 0.7193], ["O", 0.6979, 0.1157, 0.7088], ["O", 0.3023, 0.4679, 0.6933], ["O", 0.2517, 0.4295, 0.7465], ["O", 0.8572, 0.6765, 0.9619], ["O", 0.0308, 0.799, 0.7947], ["Ti", 0.9501, 0.1476, 0.7701], ["Sr", 0.6198, 0.1905, 0.9278], ["Sr", 0.3428, 0.5029, 0.8732], ["O", 0.3439, 0.1749, 0.9604], ["O", 0.049, 0.9706, 0.8573], ["O", 0.7889, 0.6397, 0.7776], ["O", 0.3117, 0.8799, 0.8187], ["O", 0.9835, 0.4844, 0.638], ["O", 0.4778, 0.9074, 0.7404], ["Ti", 0.8296, 0.5051, 0.6527], ["O", 0.7669, 0.8666, 0.7478], ["Ti", 0.0149, 0.3358, 0.6517], ["O", 0.6138, 0.4219, 0.8823], ["Ti", 0.3304, 0.9961, 0.6551], ["Ti", 0.1324, 0.2968, 0.718], ["Ti", 0.8946, 0.8253, 0.7679], ["O", 0.9438, 0.9093, 0.6897], ["O", 0.8286, 0.1823, 0.9595], ["O", 0.7923, 0.5292, 0.8321], ["O", 0.4826, 0.5129, 0.6374]]}, "structure_after_r2scan": {"lattice_angstrom": [[9.567, 5.524, 0.0], [-9.567, 5.524, 0.0], [0.0, 0.0, 46.927]], "sites_fractional": [["Ga", 0.9985, 0.4981, 0.5972], ["Ga", 0.1667, 0.8369, 0.5977], ["Ga", 0.0007, 0.0021, 0.5972], ["Ga", 0.1699, 0.3365, 0.5961], ["Ga", 0.3349, 0.6682, 0.589], ["Ga", 0.3355, 0.166, 0.5974], ["Ga", 0.5034, 0.5037, 0.6004], ["Ga", 0.6706, 0.8358, 0.6014], ["Ga", 0.4927, 0.9904, 0.5994], ["Ga", 0.6629, 0.3339, 0.5988], ["Ga", 0.837, 0.6727, 0.5986], ["Ga", 0.8333, 0.1651, 0.5977], ["N", 0.1648, 0.6667, 0.5846], ["N", 0.3333, 0.9992, 0.5832], ["N", 0.1693, 0.1689, 0.5844], ["N", 0.3362, 0.5015, 0.5829], ["N", 0.504, 0.8336, 0.5834], ["N", 0.4996, 0.3356, 0.5844], ["N", 0.6703, 0.6697, 0.5854], ["N", 0.8337, 0.0007, 0.5842], ["N", 0.6624, 0.1636, 0.5865], ["N", 0.8338, 0.5021, 0.5849], ["N", 0.0006, 0.8352, 0.5835], ["N", 0.9996, 0.334, 0.5834], ["Ga", 0.1643, 0.6669, 0.5418], ["Ga", 0.3337, 0.0002, 0.5425], ["Ga", 0.167, 0.1662, 0.5427], ["Ga", 0.3345, 0.4983, 0.5415], ["Ga", 0.5038, 0.8363, 0.5419], ["Ga", 0.5, 0.334, 0.5431], ["Ga", 0.6673, 0.6675, 0.5438], ["Ga", 0.833, 0.9996, 0.543], ["Ga", 0.6657, 0.1663, 0.5437], ["Ga", 0.8326, 0.5006, 0.543], ["Ga", 0.9993, 0.8333, 0.5425], ["Ga", 0.9995, 0.333, 0.5423], ["N", 0.0, 0.5, 0.5289], ["N", 0.1667, 0.8333, 0.5289], ["N", 0.0, 0.0, 0.5289], ["N", 0.1667, 0.3333, 0.5289], ["N", 0.3333, 0.6667, 0.5289], ["N", 0.3333, 0.1667, 0.5289], ["N", 0.5, 0.5, 0.5289], ["N", 0.6667, 0.8333, 0.5289], ["N", 0.5, 0.0, 0.5289], ["N", 0.6667, 0.3333, 0.5289], ["N", 0.8333, 0.6667, 0.5289], ["N", 0.8333, 0.1667, 0.5289], ["Ga", 0.0, 0.5, 0.4872], ["Ga", 0.1667, 0.8333, 0.4872], ["Ga", 0.0, 0.0, 0.4872], ["Ga", 0.1667, 0.3333, 0.4872], ["Ga", 0.3333, 0.6667, 0.4872], ["Ga", 0.3333, 0.1667, 0.4872], ["Ga", 0.5, 0.5, 0.4872], ["Ga", 0.6667, 0.8333, 0.4872], ["Ga", 0.5, 0.0, 0.4872], ["Ga", 0.6667, 0.3333, 0.4872], ["Ga", 0.8333, 0.6667, 0.4872], ["Ga", 0.8333, 0.1667, 0.4872], ["N", 0.1667, 0.6667, 0.4736], ["N", 0.3333, 1.0, 0.4736], ["N", 0.1667, 0.1667, 0.4736], ["N", 0.3333, 0.5, 0.4736], ["N", 0.5, 0.8333, 0.4736], ["N", 0.5, 0.3333, 0.4736], ["N", 0.6667, 0.6667, 0.4736], ["N", 0.8333, 1.0, 0.4736], ["N", 0.6667, 0.1667, 0.4736], ["N", 0.8333, 0.5, 0.4736], ["N", 0.0, 0.8333, 0.4736], ["N", 1.0, 0.3333, 0.4736], ["Ga", 0.1667, 0.6667, 0.4319], ["Ga", 0.3333, 1.0, 0.4319], ["Ga", 0.1667, 0.1667, 0.4319], ["Ga", 0.3333, 0.5, 0.4319], ["Ga", 0.5, 0.8333, 0.4319], ["Ga", 0.5, 0.3333, 0.4319], ["Ga", 0.6667, 0.6667, 0.4319], ["Ga", 0.8333, 1.0, 0.4319], ["Ga", 0.6667, 0.1667, 0.4319], ["Ga", 0.8333, 0.5, 0.4319], ["Ga", 0.0, 0.8333, 0.4319], ["Ga", 1.0, 0.3333, 0.4319], ["N", 0.0, 0.5, 0.4182], ["N", 0.1667, 0.8333, 0.4182], ["N", 0.0, 0.0, 0.4182], ["N", 0.1667, 0.3333, 0.4182], ["N", 0.3333, 0.6667, 0.4182], ["N", 0.3333, 0.1667, 0.4182], ["N", 0.5, 0.5, 0.4182], ["N", 0.6667, 0.8333, 0.4182], ["N", 0.5, 0.0, 0.4182], ["N", 0.6667, 0.3333, 0.4182], ["N", 0.8333, 0.6667, 0.4182], ["N", 0.8333, 0.1667, 0.4182], ["Ga", 0.0, 0.5, 0.3765], ["Ga", 0.1667, 0.8333, 0.3765], ["Ga", 0.0, 0.0, 0.3765], ["Ga", 0.1667, 0.3333, 0.3765], ["Ga", 0.3333, 0.6667, 0.3765], ["Ga", 0.3333, 0.1667, 0.3765], ["Ga", 0.5, 0.5, 0.3765], ["Ga", 0.6667, 0.8333, 0.3765], ["Ga", 0.5, 0.0, 0.3765], ["Ga", 0.6667, 0.3333, 0.3765], ["Ga", 0.8333, 0.6667, 0.3765], ["Ga", 0.8333, 0.1667, 0.3765], ["N", 0.1667, 0.6667, 0.3629], ["N", 0.3333, 1.0, 0.3629], ["N", 0.1667, 0.1667, 0.3629], ["N", 0.3333, 0.5, 0.3629], ["N", 0.5, 0.8333, 0.3629], ["N", 0.5, 0.3333, 0.3629], ["N", 0.6667, 0.6667, 0.3629], ["N", 0.8333, 1.0, 0.3629], ["N", 0.6667, 0.1667, 0.3629], ["N", 0.8333, 0.5, 0.3629], ["N", 0.0, 0.8333, 0.3629], ["N", 1.0, 0.3333, 0.3629], ["H", 0.3333, 1.0, 0.3411], ["H", 0.1667, 0.1667, 0.3411], ["H", 0.3333, 0.5, 0.3411], ["H", 0.5, 0.8333, 0.3411], ["H", 0.6667, 0.6667, 0.3411], ["H", 0.6667, 0.1667, 0.3411], ["H", 0.8333, 0.5, 0.3411], ["H", 0.0, 0.8333, 0.3411], ["H", 1.0, 0.3333, 0.3411], ["Ga", 0.0031, 0.4989, 0.0014], ["Ga", 0.1664, 0.8342, 0.0017], ["Ga", 0.9958, 0.9958, 0.9991], ["Ga", 0.1635, 0.3296, 0.0008], ["Ga", 0.3292, 0.6693, 0.0014], ["Ga", 0.3333, 0.162, 0.0005], ["Ga", 0.4981, 0.4953, 0.0013], ["Ga", 0.6631, 0.8276, 0.0022], ["Ga", 0.502, 0.9996, 0.9961], ["Ga", 0.6718, 0.3401, 0.9987], ["Ga", 0.836, 0.6672, 0.001], ["Ga", 0.8311, 0.1694, 0.9979], ["N", 0.1656, 0.6676, 0.0147], ["N", 0.3366, 0.999, 0.0134], ["N", 0.1648, 0.1624, 0.0133], ["N", 0.3323, 0.5002, 0.0134], ["N", 0.4988, 0.8339, 0.0139], ["N", 0.5004, 0.3317, 0.0134], ["N", 0.6653, 0.6605, 0.0143], ["N", 0.8303, 0.9989, 0.0127], ["N", 0.6643, 0.1689, 0.0124], ["N", 0.8373, 0.5013, 0.0145], ["N", 0.0002, 0.8345, 0.0148], ["N", 0.0001, 0.3311, 0.0141], ["Ga", 0.1663, 0.6668, 0.0559], ["Ga", 0.335, 0.0001, 0.0549], ["Ga", 0.1661, 0.1654, 0.055], ["Ga", 0.3331, 0.5001, 0.0553], ["Ga", 0.4997, 0.8347, 0.0552], ["Ga", 0.5007, 0.333, 0.0551], ["Ga", 0.6668, 0.6657, 0.0557], ["Ga", 0.8336, 0.0009, 0.0547], ["Ga", 0.6659, 0.1667, 0.054], ["Ga", 0.8335, 0.4998, 0.0554], ["Ga", 0.0, 0.8338, 0.0556], ["Ga", 0.9994, 0.3324, 0.0553], ["N", 0.0, 0.5, 0.069], ["N", 0.1667, 0.8333, 0.069], ["N", 0.0, 0.0, 0.069], ["N", 0.1667, 0.3333, 0.069], ["N", 0.3333, 0.6667, 0.069], ["N", 0.3333, 0.1667, 0.069], ["N", 0.5, 0.5, 0.069], ["N", 0.6667, 0.8333, 0.069], ["N", 0.5, 0.0, 0.069], ["N", 0.6667, 0.3333, 0.069], ["N", 0.8333, 0.6667, 0.069], ["N", 0.8333, 0.1667, 0.069], ["Ga", 0.0, 0.5, 0.1107], ["Ga", 0.1667, 0.8333, 0.1107], ["Ga", 0.0, 0.0, 0.1107], ["Ga", 0.1667, 0.3333, 0.1107], ["Ga", 0.3333, 0.6667, 0.1107], ["Ga", 0.3333, 0.1667, 0.1107], ["Ga", 0.5, 0.5, 0.1107], ["Ga", 0.6667, 0.8333, 0.1107], ["Ga", 0.5, 0.0, 0.1107], ["Ga", 0.6667, 0.3333, 0.1107], ["Ga", 0.8333, 0.6667, 0.1107], ["Ga", 0.8333, 0.1667, 0.1107], ["N", 0.1667, 0.6667, 0.1243], ["N", 0.3333, 1.0, 0.1243], ["N", 0.1667, 0.1667, 0.1243], ["N", 0.3333, 0.5, 0.1243], ["N", 0.5, 0.8333, 0.1243], ["N", 0.5, 0.3333, 0.1243], ["N", 0.6667, 0.6667, 0.1243], ["N", 0.8333, 1.0, 0.1243], ["N", 0.6667, 0.1667, 0.1243], ["N", 0.8333, 0.5, 0.1243], ["N", 0.0, 0.8333, 0.1243], ["N", 1.0, 0.3333, 0.1243], ["Ga", 0.1667, 0.6667, 0.166], ["Ga", 0.3333, 1.0, 0.166], ["Ga", 0.1667, 0.1667, 0.166], ["Ga", 0.3333, 0.5, 0.166], ["Ga", 0.5, 0.8333, 0.166], ["Ga", 0.5, 0.3333, 0.166], ["Ga", 0.6667, 0.6667, 0.166], ["Ga", 0.8333, 1.0, 0.166], ["Ga", 0.6667, 0.1667, 0.166], ["Ga", 0.8333, 0.5, 0.166], ["Ga", 0.0, 0.8333, 0.166], ["Ga", 1.0, 0.3333, 0.166], ["N", 0.0, 0.5, 0.1797], ["N", 0.1667, 0.8333, 0.1797], ["N", 0.0, 0.0, 0.1797], ["N", 0.1667, 0.3333, 0.1797], ["N", 0.3333, 0.6667, 0.1797], ["N", 0.3333, 0.1667, 0.1797], ["N", 0.5, 0.5, 0.1797], ["N", 0.6667, 0.8333, 0.1797], ["N", 0.5, 0.0, 0.1797], ["N", 0.6667, 0.3333, 0.1797], ["N", 0.8333, 0.6667, 0.1797], ["N", 0.8333, 0.1667, 0.1797], ["Ga", 0.0, 0.5, 0.2214], ["Ga", 0.1667, 0.8333, 0.2214], ["Ga", 0.0, 0.0, 0.2214], ["Ga", 0.1667, 0.3333, 0.2214], ["Ga", 0.3333, 0.6667, 0.2214], ["Ga", 0.3333, 0.1667, 0.2214], ["Ga", 0.5, 0.5, 0.2214], ["Ga", 0.6667, 0.8333, 0.2214], ["Ga", 0.5, 0.0, 0.2214], ["Ga", 0.6667, 0.3333, 0.2214], ["Ga", 0.8333, 0.6667, 0.2214], ["Ga", 0.8333, 0.1667, 0.2214], ["N", 0.1667, 0.6667, 0.235], ["N", 0.3333, 1.0, 0.235], ["N", 0.1667, 0.1667, 0.235], ["N", 0.3333, 0.5, 0.235], ["N", 0.5, 0.8333, 0.235], ["N", 0.5, 0.3333, 0.235], ["N", 0.6667, 0.6667, 0.235], ["N", 0.8333, 1.0, 0.235], ["N", 0.6667, 0.1667, 0.235], ["N", 0.8333, 0.5, 0.235], ["N", 0.0, 0.8333, 0.235], ["N", 1.0, 0.3333, 0.235], ["H", 0.3333, 1.0, 0.2568], ["H", 0.1667, 0.1667, 0.2568], ["H", 0.3333, 0.5, 0.2568], ["H", 0.5, 0.8333, 0.2568], ["H", 0.6667, 0.6667, 0.2568], ["H", 0.6667, 0.1667, 0.2568], ["H", 0.8333, 0.5, 0.2568], ["H", 0.0, 0.8333, 0.2568], ["H", 1.0, 0.3333, 0.2568], ["O", 0.3485, 0.2433, 0.7769], ["O", 0.0617, 0.6269, 0.8324], ["Sr", 0.7837, 0.3099, 0.8649], ["Sr", 0.4491, 0.3397, 0.6718], ["O", 0.2883, 0.0363, 0.7354], ["Sr", 0.7658, 0.9799, 0.9343], ["O", 0.4665, 0.4811, 0.959], ["O", 0.7333, 0.1024, 0.8964], ["O", 0.9464, 0.488, 0.7794], ["O", 0.2479, 0.6347, 0.7866], ["O", 0.125, 0.5992, 0.7348], ["Ti", 0.3923, 0.2308, 0.742], ["O", 0.612, 0.9173, 0.8304], ["O", 0.0379, 0.1141, 0.7355], ["O", 0.1784, 0.95, 0.682], ["O", 0.5037, 0.9899, 0.9574], ["O", 0.4272, 0.9223, 0.6355], ["O", 0.1557, 0.8455, 0.6363], ["O", 0.1715, 0.3177, 0.9612], ["Ti", 0.6605, 0.5417, 0.8545], ["O", 0.4934, 0.6562, 0.7594], ["O", 0.142, 0.957, 0.9112], ["O", 0.1631, 0.84, 0.9624], ["O", 0.5069, 0.5224, 0.8383], ["O", 0.0406, 0.3725, 0.8719], ["Sr", 0.8018, 0.0089, 0.6765], ["O", 0.9768, 0.078, 0.9022], ["Sr", 0.1796, 0.0551, 0.8135], ["Sr", 0.0011, 0.743, 0.8689], ["Ti", 0.0305, 0.8477, 0.942], ["O", 0.9615, 0.683, 0.9181], ["O", 0.1753, 0.2338, 0.8518], ["O", 0.9595, 0.9966, 0.7892], ["Sr", 0.6816, 0.5887, 0.9206], ["Ti", 0.5913, 0.8175, 0.7417], ["O", 0.7753, 0.1135, 0.7762], ["O", 0.6714, 0.3669, 0.6376], ["O", 0.3546, 0.7406, 0.858], ["Ti", 0.4509, 0.94, 0.8474], ["Ti", 0.4654, 0.6501, 0.949], ["O", 0.3504, 0.1477, 0.6361], ["O", 0.9981, 0.3107, 0.7429], ["Ti", 0.4237, 0.5377, 0.7246], ["Ti", 0.2358, 0.6708, 0.826], ["O", 0.016, 0.2751, 0.6871], ["Sr", 0.3742, 0.4679, 0.7954], ["Sr", 0.4428, 0.6804, 0.6601], ["O", 0.4905, 0.665, 0.9124], ["O", 0.8697, 0.6842, 0.6392], ["Sr", 0.8015, 0.9544, 0.8634], ["Ti", 0.011, 0.869, 0.6583], ["Sr", 0.3228, 0.8569, 0.9235], ["Ti", 0.073, 0.31, 0.8393], ["Ti", 0.3102, 0.3026, 0.9448], ["Ti", 0.7048, 0.0858, 0.8136], ["Ti", 0.117, 0.005, 0.7163], ["Ti", 0.1133, 0.4948, 0.7625], ["Sr", 0.9993, 0.3069, 0.9226], ["O", 0.8177, 0.4865, 0.6886], ["Ti", 0.8835, 0.5173, 0.9438], ["O", 0.0157, 0.5003, 0.962], ["Sr", 0.8142, 0.3708, 0.7335], ["O", 0.6321, 0.7776, 0.9637], ["O", 0.5454, 0.7248, 0.7071], ["O", 0.4185, 0.9989, 0.8799], ["O", 0.7555, 0.7074, 0.8745], ["O", 0.6594, 0.8501, 0.6389], ["O", 0.59, 0.1367, 0.8292], ["O", 0.2507, 0.2117, 0.7098], ["O", 0.2713, 0.281, 0.9077], ["O", 0.0259, 0.8546, 0.7409], ["O", 0.0778, 0.2831, 0.7946], ["Sr", 0.2363, 0.826, 0.7618], ["O", 0.8461, 0.4076, 0.9138], ["O", 0.4953, 0.4238, 0.7252], ["O", 0.9746, 0.9614, 0.9601], ["O", 0.7006, 0.3924, 0.9605], ["O", 0.1719, 0.3678, 0.6345], ["O", 0.3235, 0.6705, 0.9612], ["O", 0.8665, 0.1744, 0.8344], ["O", 0.8679, 0.1863, 0.6365], ["O", 0.2229, 0.4904, 0.831], ["O", 0.9986, 0.9934, 0.6362], ["O", 0.5605, 0.2229, 0.7399], ["Ti", 0.126, 0.0917, 0.8871], ["O", 0.4536, 0.0782, 0.6848], ["Ti", 0.9146, 0.6076, 0.8012], ["Ti", 0.5342, 0.0691, 0.7194], ["O", 0.7024, 0.1152, 0.7092], ["O", 0.3061, 0.4687, 0.694], ["O", 0.2557, 0.4327, 0.7468], ["O", 0.8571, 0.6752, 0.9622], ["O", 0.033, 0.7991, 0.7961], ["Ti", 0.9557, 0.149, 0.7707], ["Sr", 0.6167, 0.1912, 0.9264], ["Sr", 0.3438, 0.5037, 0.8736], ["O", 0.343, 0.1763, 0.9608], ["O", 0.0487, 0.9691, 0.8578], ["O", 0.7926, 0.64, 0.7786], ["O", 0.3144, 0.8818, 0.8193], ["O", 0.9848, 0.4838, 0.6381], ["O", 0.4817, 0.9083, 0.741], ["Ti", 0.8318, 0.5053, 0.653], ["O", 0.7702, 0.8671, 0.7491], ["Ti", 0.0169, 0.3353, 0.6519], ["O", 0.6165, 0.4205, 0.8833], ["Ti", 0.3321, 0.9962, 0.6554], ["Ti", 0.1373, 0.2999, 0.7184], ["Ti", 0.8991, 0.8264, 0.7688], ["O", 0.9473, 0.9096, 0.6903], ["O", 0.83, 0.1787, 0.9599], ["O", 0.7972, 0.5301, 0.8333], ["O", 0.486, 0.5131, 0.6378]]}, "definitions": "The barrier for holes is the channel's valence edge less the insulator's, and that for electrons is the insulator's conduction edge less the channel's. By our own rule, the glass's valence edge passes over one filled level for every 20 anions, which in oxides usually puts it 0.2 to 0.7 eV under the highest, and with nitrogen can put it further. Its conduction edge passes over up to as many empty levels that are spread over fewer than ten atoms.", "run_times": ["r²SCAN and HSE06 on the channel's crystal (4 atoms): 11 s on 16 vCPUs (Intel Xeon).", "melt, quench and vibrations of the glass with PET-MAD, 6 runs (104 atoms): 2,027 to 2,237 s each on 4 vCPUs (AMD EPYC).", "r²SCAN relaxation of the glass in the DFT code, 6 runs (104 atoms): 113 to 345 s each on 16 vCPUs (AMD EPYC).", "levels of the glass in the DFT code, once with HSE06 and twice with dielectric-dependent PBE0, 6 runs (104 atoms): 245 to 674 s each on 16 vCPUs (AMD EPYC, Intel Xeon).", "melt and quench of the insulator on the channel with PET-MAD, 10 runs (281 atoms): 1,000 to 1,819 s each on 16 vCPUs (AMD EPYC).", "r²SCAN relaxation of the stack in the DFT code, 10 runs (371 atoms): 382 to 2,041 s each on 16 vCPUs (AMD EPYC, Intel Xeon)."]}